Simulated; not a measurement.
{"material": "amorphous Ta₇₀Nb₁₈Bi₁₂ oxide", "family": "optical oxide films and glasses", "design": {"base": "Ta", "second": "Nb", "second_percent": 18, "third": "Bi", "third_percent": 12, "fourth": null, "fourth_percent": 0}, "nominal_atomic_percent": {"Bi": 3.55, "Nb": 5.33, "O": 70.41, "Ta": 20.71}, "method": "One cell of this glass, which learned potentials quenched from the melt and DFT then relaxed. One cell's values scatter about the glass's. Springs kept the hot anions from pairing. So fast a quench leaves more disorder than a real glass has, and the composition may really crystallise or unmix. VASP then calculated the cells in r²SCAN+rVV10 at one k-point, without spin. A cell counts as relaxed if no force is over 0.15 eV/Å. A learned potential proposes how the ions follow a strain or a field, and directions in which it slides are pinned. That can leave one cell's modulus a fifth too high. The moduli are Voigt's averages, an upper bound. Neighbours are counted within 1.32 times the cation's usual distance to its three nearest anions, and their means are over the cations. The mean bond length averages each kind of bond's median. The formation energy is from the elements' crystals and molecules, whose runs had their own cutoff and k-meshes, with no correction. The electrons' responses are plain r²SCAN's. The spectrum is of independent electrons on a finer mesh, with the empty bands raised by HSE06's shift. Tauc's line is fitted where α is 30,000 to 200,000 per cm, and no gap is given where it ends well below the cells' lowest transitions. The index is at 633 nm, from ε∞ in a finite field, with that spectrum's dispersion.", "check_against_measurements": {"summary": "Against measurements on dense films and bulk glasses of oxides and oxynitrides, this method's mean error, and its root-mean-square error in a change, were: density 1% low and 5% (45 cases); Young's modulus 18% low and 21% (29 cases); index 1% high and 3% (34 cases); dielectric constant κ 3% low and 37% (76 cases); Tauc gap 13% low and 23% (31 cases, and 1 with no value). Over amorphous materials of all sorts, they were 1% high and 2% for 50 bond lengths, and 1% high and 13% for 53 coordination numbers. No formation energy or thermal conductivity was compared.", "properties": {"density": {"bar": "met", "least_change_taken_as_resolved": "12%"}, "Young's modulus": {"bar": "missed, with an error in a change of 21% (23% among films), against a bar of 11% and 64% for predicting no change", "least_change_taken_as_resolved": "26%"}, "refractive index": {"bar": "missed, with an error in a change of 4.1% among films, against a bar of 3.5% and 19% for predicting no change", "least_change_taken_as_resolved": "7%"}, "dielectric constant κ": {"bar": "missed, with an error in a change of 37% (45% among films), against a bar of 15% and 90% for predicting no change", "least_change_taken_as_resolved": "57%"}, "Tauc gap": {"bar": "missed, with an error in a change of 23%, against a bar of 9% and 39% for predicting no change", "least_change_taken_as_resolved": "26%"}, "mean bond length": {"bar": "missed, with an error in a change of 2.7% among films, against a bar of 2% and 22% for predicting no change", "least_change_taken_as_resolved": "4%"}, "mean coordination number": {"bar": "missed, with an error in a change of 13% (15% among films), against a bar of 10% and 69% for predicting no change", "least_change_taken_as_resolved": "17%"}}}, "atoms_in_the_cell": {"Bi": 4, "Nb": 5, "O": 71, "Ta": 21}, "density_g_per_cm3": 7.269, "youngs_modulus_gpa": 84.178, "mean_coordination": 5.767, "mean_bond_length_angstrom": 2.021, "formation_energy_ev_per_atom": -2.816, "bulk_modulus_gpa": 55.336, "shear_modulus_gpa": 33.767, "failures": [], "structure_from_the_learned_potential": {"cubic_cell_side_angstrom": 11.332, "positions_angstrom": {"Bi": [[4.858, 11.076, 4.222], [0.598, 6.167, 8.304], [2.489, 1.081, 9.832], [2.941, 6.857, 5.429]], "Nb": [[6.292, 7.118, 7.755], [2.154, 3.858, 2.173], [3.898, 5.034, 10.392], [1.483, 10.993, 5.006], [7.976, 9.339, 3.398]], "O": [[10.667, 7.636, 7.715], [8.665, 2.926, 2.988], [9.921, 10.229, 7.209], [9.352, 1.229, 8.056], [6.99, 6.902, 9.453], [5.913, 2.774, 8.341], [1.199, 7.659, 3.163], [0.282, 6.381, 5.445], [11.065, 6.494, 10.296], [10.052, 4.384, 0.844], [9.295, 8.353, 5.299], [2.847, 0.044, 0.247], [3.649, 4.931, 6.084], [10.331, 1.357, 1.468], [4.656, 5.794, 8.783], [7.342, 2.147, 0.626], [10.071, 9.079, 2.969], [9.494, 2.527, 10.441], [4.238, 2.63, 6.291], [0.24, 3.936, 9.739], [2.983, 8.329, 1.052], [8.25, 7.364, 0.315], [3.386, 3.736, 8.886], [3.453, 5.185, 1.545], [3.264, 9.901, 5.949], [0.455, 3.461, 3.141], [7.585, 5.122, 4.755], [6.513, 9.766, 4.413], [4.635, 10.535, 2.18], [2.546, 10.427, 3.518], [0.267, 2.05, 8.009], [9.635, 10.247, 0.527], [8.254, 6.52, 7.085], [4.743, 3.431, 11.063], [2.275, 1.376, 5.124], [8.735, 0.003, 3.324], [6.698, 10.023, 10.583], [7.186, 8.683, 7.228], [2.171, 5.061, 3.998], [2.191, 5.672, 10.526], [5.188, 8.983, 8.747], [1.067, 5.656, 1.639], [10.106, 4.797, 7.79], [4.906, 1.011, 10.269], [0.638, 9.146, 5.263], [1.15, 11.129, 6.919], [6.081, 0.125, 7.464], [0.593, 11.172, 9.651], [3.588, 10.815, 8.765], [9.802, 4.018, 5.404], [1.585, 3.286, 0.542], [0.877, 10.351, 1.604], [7.727, 7.384, 3.238], [3.334, 2.831, 3.283], [7.417, 2.821, 5.845], [8.926, 8.96, 9.333], [0.046, 0.107, 3.92], [7.177, 4.27, 10.313], [7.224, 0.996, 9.428], [8.104, 0.522, 5.85], [10.154, 5.951, 3.447], [4.631, 7.641, 6.736], [7.46, 5.078, 1.569], [2.169, 8.088, 8.066], [6.307, 5.156, 7.07], [7.449, 9.497, 1.721], [3.897, 7.175, 3.545], [5.22, 6.215, 11.331], [8.273, 3.353, 8.025], [6.259, 1.372, 3.644], [1.161, 3.691, 5.892]], "Ta": [[9.149, 2.709, 1.023], [11.086, 0.166, 8.052], [8.337, 4.676, 6.58], [7.518, 1.498, 7.393], [4.708, 4.054, 7.569], [0.065, 4.605, 4.612], [9.135, 8.544, 7.305], [10.163, 3.074, 8.748], [6.293, 2.465, 10.402], [2.887, 10.167, 1.612], [10.55, 10.873, 2.146], [7.93, 1.599, 4.225], [10.983, 7.925, 4.37], [3.554, 9.159, 7.64], [0.311, 5.057, 11.29], [7.028, 5.93, 11.168], [2.64, 6.872, 2.209], [8.293, 5.668, 3.171], [5.66, 10.886, 9.23], [2.862, 3.229, 5.123], [8.314, 9.176, 11.056]]}}, "structure_relaxed_by_dft": {"cubic_cell_side_angstrom": 11.252, "positions_angstrom": {"Bi": [[4.851, 10.976, 4.237], [0.645, 6.127, 8.196], [2.459, 1.174, 9.796], [2.914, 6.851, 5.285]], "Nb": [[6.221, 7.118, 7.707], [2.148, 3.766, 2.123], [3.853, 5.005, 10.421], [1.474, 10.894, 5.014], [7.93, 9.108, 3.4]], "O": [[10.593, 7.582, 7.603], [8.574, 3.073, 2.985], [9.877, 10.185, 7.062], [9.283, 1.219, 7.985], [6.934, 6.918, 9.398], [5.843, 2.745, 8.305], [1.261, 7.59, 3.122], [0.369, 6.311, 5.417], [10.966, 6.521, 10.199], [9.932, 4.436, 0.853], [9.224, 8.296, 5.204], [2.824, 0.247, 0.377], [3.519, 4.923, 6.132], [10.254, 1.402, 1.5], [4.612, 5.754, 8.785], [7.278, 2.108, 0.656], [10.037, 8.991, 2.909], [9.422, 2.536, 10.363], [4.301, 2.655, 6.203], [0.219, 3.95, 9.652], [2.942, 8.326, 0.938], [8.287, 7.282, 0.286], [3.319, 3.7, 8.895], [3.439, 5.102, 1.442], [3.277, 9.796, 5.871], [0.45, 3.407, 3.084], [7.457, 5.098, 4.74], [6.46, 9.572, 4.384], [4.654, 10.415, 2.183], [2.558, 10.427, 3.505], [0.299, 2.015, 7.949], [9.58, 10.224, 0.502], [8.17, 6.52, 7.028], [4.699, 3.389, 11.047], [2.243, 1.375, 5.179], [8.679, 0.0, 3.288], [6.629, 9.918, 10.523], [7.111, 8.684, 7.144], [2.203, 4.96, 3.957], [2.147, 5.7, 10.449], [5.113, 8.869, 8.689], [1.069, 5.588, 1.63], [10.028, 4.764, 7.681], [4.844, 1.011, 10.196], [0.656, 9.051, 5.202], [1.228, 10.954, 6.968], [5.972, 0.126, 7.398], [0.561, 11.107, 9.666], [3.54, 10.713, 8.759], [9.698, 3.983, 5.319], [1.603, 3.232, 0.468], [0.88, 10.302, 1.629], [7.786, 7.193, 3.166], [3.316, 2.743, 3.239], [7.354, 2.806, 5.808], [8.877, 8.954, 9.231], [0.03, 0.117, 3.948], [7.12, 4.252, 10.238], [7.17, 0.955, 9.375], [7.993, 0.497, 5.79], [10.138, 5.909, 3.44], [4.562, 7.574, 6.685], [7.324, 5.023, 1.558], [2.098, 7.985, 8.0], [6.246, 5.128, 7.061], [7.447, 9.357, 1.705], [3.934, 7.088, 3.388], [5.17, 6.246, 0.042], [8.185, 3.329, 7.993], [6.237, 1.372, 3.59], [1.139, 3.635, 5.878]], "Ta": [[9.066, 2.722, 0.999], [11.029, 0.14, 8.032], [8.246, 4.662, 6.542], [7.424, 1.481, 7.34], [4.631, 4.066, 7.561], [0.085, 4.54, 4.579], [9.063, 8.52, 7.261], [10.086, 3.05, 8.646], [6.242, 2.45, 10.333], [2.888, 10.146, 1.598], [10.462, 10.818, 2.158], [7.901, 1.589, 4.181], [10.902, 7.824, 4.3], [3.475, 9.089, 7.601], [0.279, 5.084, 11.187], [6.976, 5.918, 11.096], [2.653, 6.839, 2.068], [8.292, 5.404, 3.149], [5.594, 10.791, 9.173], [2.864, 3.199, 5.091], [8.273, 9.114, 10.999]]}}, "run_times": ["melt and quench on the learned potential PET-MAD-S 1.6 (with VASP's single points, to correct its pressure), 6 runs (101 to 102 atoms): 7,052 to 9,235 s each on 4 vCPUs (AMD EPYC).", "r²SCAN+rVV10 relaxation in VASP, 6 runs (101 to 102 atoms): 521 to 1,737 s each on 16 vCPUs (AMD EPYC, Intel Xeon).", "r²SCAN response to a field in VASP, 4 runs (101 to 102 atoms): 2,071 to 2,838 s each on 16 vCPUs (AMD EPYC, Intel Xeon).", "r²SCAN response to a field in VASP (again, by damped steps, as the Born charges had missed their sum rule), 4 runs (101 to 102 atoms): 2,809 to 7,561 s each on 16 vCPUs (AMD EPYC, Intel Xeon).", "r²SCAN+rVV10 force constants in VASP, 4 runs (101 to 102 atoms): 496 to 1,234 s each on 16 vCPUs (AMD EPYC, Intel Xeon).", "r²SCAN+rVV10 elastic constants in VASP, 6 runs (101 to 102 atoms): 986 to 1,469 s each on 16 vCPUs (AMD EPYC, Intel Xeon).", "HSE06 levels in VASP, 4 runs (101 to 102 atoms): 363 to 550 s each on 16 vCPUs (AMD EPYC).", "r²SCAN optical spectrum in VASP, 4 runs (101 to 102 atoms): 606 to 1,057 s each on 16 vCPUs (AMD EPYC, Intel Xeon)."]}